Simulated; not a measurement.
{"formula": "Sc2Ti3Co2", "space_group": "C2/m", "property": "orbital make-up of the electronic states", "method": {"name": "r²SCAN, with Löwdin's projections of the states", "program": "our DFT code", "known_error": "In our tests on 61 crystals, our DFT code and VASP agreed within 0.05 eV on a centre and 1 point on a share nine times in ten, but another choice of orbitals often changes a share by 10 to 60% of itself, and typically moves a centre by 0.1 eV, or by 0.3 for an early metal's d and 0.7 for a metal's p."}, "notes": ["Our DFT code projects the states on free atoms' orbitals, made orthogonal by Löwdin's method, and our own script averages over energy, so counts and shares are approximate.", "A shell's centre is the mean energy of the middle 80% of its filled states, over all its element's atoms, and its marks are the means around their 10% and 90% points. Its count includes its share of the bonds, so a formally empty shell has one too.", "Energies are from the Fermi level, and states are counted down to −12 eV, or −17 for Sc 3d and Ti 3d. A shell may have gaps between its marks, so its centre is a mean and needn't be a level. Weight in a distant band can pull a mark far out, and the centre too.", "Densities of states are of both spins, and are converged to about 5%, except beside narrow peaks and in dips. Those at the Fermi level are averaged over about 0.1 eV, so beside a steep edge they take in its tail.", "The rest of the states lies in shells that aren't named, such as most elements' outer s, or in no orbital, as between the atoms. Most metals' empty p shells aren't projected on, so their neighbours' counts and shares take in part of that weight.", "The d shell of Sc is wide enough to take in part of the neighbours' states, so its weight in the filled states and at the Fermi level can be too high.", "The remaining notes are on the crystal's structure and ground state.", "r²SCAN puts the magnetic metals Cr, Fe and Co too low in energy beside many of their compounds, so one that has been made can seem unstable, most of all where that element is among its competing phases.", "r²SCAN can give a metal moments that are too large, or that the real one lacks, and can choose the wrong order."], "structure": {"cell": {"a": 10.793, "b": 3.108, "c": 7.82, "beta": 115.63}, "sites": [["Sc", "4i", 0.3514, 0, 0.1956], ["Ti", "2a", 0, 0, 0], ["Ti", "4i", 0.1197, 0, 0.4404], ["Co", "4i", 0.3356, 0, 0.7597]], "relaxed_in": "r²SCAN", "starting_structure": "a calculated one from the Alexandria database"}, "values": {"filled_shells": {"Sc 3d": {"electrons_per_atom": 1.9, "centre_eV": -1.4, "lower_mark_eV": -3.2, "upper_mark_eV": -0.2}, "Ti 3d": {"electrons_per_atom": 2.9, "centre_eV": -1.64, "lower_mark_eV": -3.2, "upper_mark_eV": -0.3}, "Co 3d": {"electrons_per_atom": 7.9, "centre_eV": -2.29, "lower_mark_eV": -3.2, "upper_mark_eV": -1.3}}, "states_at_the_fermi_level_per_eV_per_atom": 0.86, "mean_states_per_eV_per_atom_in_ranges_from_the_fermi_level": {"−1.5 to 0 eV": 0.97, "−0.3 to 0 eV": 0.93, "0 to 0.3 eV": 0.91, "0 to 1.5 eV": 1.31}, "shares_at_the_fermi_level_percent": {"Ti 3d": 43, "Sc 3d": 28, "Co 3d": 13, "the rest": 16}, "states_at_the_fermi_level_per_eV_per_atom_of_its_element": {"Sc 3d": 0.83, "Ti 3d": 0.86, "Co 3d": 0.39}}, "ground_state": {"method": "r²SCAN", "program": "our DFT code", "energy_above_hull_meV_per_atom": 100, "magnetic_order": "antiferromagnetic"}, "notes_on_the_results": {"notes": ["Within 1.5 eV of the Fermi level the density of states, per eV and atom and averaged over about 0.1 eV, is highest (1.67) at +1.10 eV. Within 1.5 eV of the Fermi level it is lowest (0.78) at −1.10 eV."]}, "run_times": {"this_property": ["Our DFT code, r²SCAN single point with density of states (14 atoms, 576 k-points, 3,388-point k-mesh for the density of states, spin-polarised): 3.1 min on 16 vCPUs (AMD EPYC)."]}}